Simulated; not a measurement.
{"formula": "BiSb3Te6", "space_group": "Cm", "property": "Pockels effect", "method": {"name": "r²SCAN perturbation theory for χ⁽²⁾, the Raman tensors and the Born charges, and r²SCAN+rVV10 finite displacements for the vibrations at Γ, in a clamped cell at 0 K and at low optical frequency", "program": "The DFT code, with our own scripts for combining those by Veithen, Gonze and Ghosez's formula", "known_error": "The error of these figures isn't known, since our tests against measurement counted no such run."}, "notes": ["A direction in square brackets is a lattice vector's.", "If spin–orbit coupling, which this response leaves out, makes the real gap narrower than r²SCAN's is without it, the electrons' response is probably larger, and if it closes or inverts the gap these values don't hold.", "Where a cation has a lone pair, as Pb, Bi and Sn can, r²SCAN can greatly overstate the polar distortion, as it did in PbTiO₃ and Sn₂P₂S₆.", "The remaining notes are on the crystal's structure and ground state.", "The ground state's two gaps alone don't show whether spin–orbit coupling has inverted the bands.", "Without spin–orbit coupling, the gap in r²SCAN+rVV10 of a compound of Pb, Bi or Po can be far wider than the real one, as it is in PbTe and Bi₂Te₃.", "With spin–orbit coupling a gap in r²SCAN+rVV10 is usually too narrow, unless the bands are inverted, so it needn't be nearer the real one than the gap without."], "caution": "Some of these results are doubtful; see the notes after them.", "structure": {"cell": {"a": 20.88, "b": 4.313, "c": 7.473, "beta": 96.87}, "sites": [["Bi", "2a", 0, 0, 0], ["Sb", "2a", 0.1931, 0, 0.3981], ["Sb", "2a", 0.4961, 0, 0.5022], ["Sb", "2a", 0.6881, 0, 0.8981], ["Te", "2a", 0.095, 0, 0.6962], ["Te", "2a", 0.2715, 0, 0.0896], ["Te", "2a", 0.4147, 0, 0.7988], ["Te", "2a", 0.5965, 0, 0.2028], ["Te", "2a", 0.7718, 0, 0.5937], ["Te", "2a", 0.9153, 0, 0.3132]], "relaxed_in": "r²SCAN+rVV10", "starting_structure": "a calculated one from the Alexandria database"}, "values": {"largest_r_pm_per_V": null, "largest_n3r_pm_per_V": null, "largest_n3r_over_the_permittivity_along_the_field_pm_per_V": null}, "ground_state": {"method": "r²SCAN+rVV10", "program": "dft", "energy_above_hull_meV_per_atom": 0, "magnetic_order": "none"}, "notes_on_the_results": {"notes": ["This run failed a check, so its figures are only in these notes, as calculated, and aren't given as values. In r²SCAN+rVV10 the least direct gap is only 0.37 eV, under our limit of 0.7 eV, below which a response of third order depends strongly on the gap, and may not be converged.", "The electrons' response keeps r²SCAN's own gap, which is about 0.4 eV on its k-mesh, though a mesh can miss the band edges. The cell is clamped, as above its acoustic resonances, so the part that a piezoelectric strain adds is left out.", "r in pm/V, with its electrons' and its ions' parts in brackets, and x along a, y along b and z normal to both: r₂₃ = +2.61 (+0.17, +2.44), r₅₃ = +1.89 (+0.55, +1.34), r₄₂ = +0.73 (+0.17, +0.56), r₂₁ = −0.43 (0.00, −0.42), r₃₃ = +0.37 (+0.06, +0.32), r₆₂ = −0.31 (+0.01, −0.32), and the other independent entries are smaller.", "The largest coefficient for any polarisation of the light and direction of the field is 2.64 pm/V, for light polarised along b and a field at θ = 9° from z and φ = 180° from x. The clamped permittivity along that field is 159.", "Of that coefficient, taken as positive, the electrons give +0.17 pm/V and the ions +2.48. The ions' largest parts come from the vibrations at 70 cm⁻¹ (+2.94 pm/V, with its kinetic energy 55% on Te and 42% on Sb) and 67 cm⁻¹ (−1.32 pm/V, with 61% on Te and 31% on Sb).", "The electrons' refractive index n at low frequency is 4.821 for light polarised at θ = 84° from z and φ = 0° from x; 6.164 at θ = 6° from z and φ = 180° from x; 6.223 along b (x lies along a, and z is normal to a and b). A field E changes the refractive index n by −n³rE/2.", "The product n³r reaches 637 pm/V, for about the same light and field as r.", "The ratio of n³r to the clamped permittivity along the field reaches 5.70 pm/V, for light polarised along b and a field along [1 0 −1]. There n is 6.223, the clamped permittivity is 51.4, and r is 1.22 pm/V, of which the electrons give +0.05 pm/V and the ions +1.16. The ions' largest parts come from the vibrations at 70 cm⁻¹ (+1.24 pm/V, with its kinetic energy 55% on Te and 42% on Sb) and 112 cm⁻¹ (+0.93 pm/V, with 78% on Te and 13% on Sb)."]}, "run_times": {"this_property": ["r²SCAN DFPT Raman tensors and χ⁽²⁾ with their ground state (10 atoms, 36 k-points, 600-point k-mesh for the density and further k-points of its own for the field's response): 1.9 h on 16 vCPUs (AMD EPYC).", "r²SCAN+rVV10 finite-difference Γ-point phonons with their ground state (10 atoms, 135 k-points): 4.7 min on 16 vCPUs (AMD EPYC).", "r²SCAN DFPT permittivity and Born charges with their ground state (10 atoms, 135 k-points, 675-point k-mesh for the density and further k-points of its own for the field's response): 6.2 min on 16 vCPUs (AMD EPYC).", "Together these used 33 vCPU-hours."]}}